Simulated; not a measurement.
{"formula": "SnBi2Se", "space_group": "P2_1/m", "property": "plasma frequency and Fermi velocity", "method": {"name": "r²SCAN+rVV10", "program": "The DFT code and BoltzTraP2 26.3.1", "known_error": "In our tests on 28 metals, its plasma frequencies missed the measured ones by 13% in the median and were mostly too high, most of all in the magnets Fe and FeSn, at 1.7 and 2.6 times the measured."}, "caution": "Some of these results are doubtful; see the notes after them.", "values": {"plasma_frequency_eV": null, "rms_fermi_velocity_1e5_m_per_s": null, "resistivity_times_mean_free_path_1e-16_ohm_m2": null}, "structure": {"cell": {"a": 4.536, "b": 4.391, "c": 12.486, "beta": 91.86}, "sites": [["Sn", "2e", 0.1827, 0.25, 0.1162], ["Bi", "2e", 0.7221, 0.25, 0.3524], ["Bi", "2e", 0.7726, 0.25, 0.5961], ["Se", "2e", 0.2258, 0.25, 0.8988]], "relaxed_in": "r²SCAN+rVV10", "starting_structure": "a calculated one from the Alexandria database"}, "ground_state": {"method": "r²SCAN+rVV10", "program": "dft", "energy_above_hull_meV_per_atom": 85, "magnetic_order": "none"}, "notes_on_the_results": {"notes": ["The sums over the Fermi surface are at 300 K, without spin–orbit coupling. The plasma frequency is Drude's, unscreened. All electrons are taken to have one mean free path λ, which isn't calculated. Correlations that make electrons heavier are left out. The figures below failed a check, so they are only a guide, and aren't given as values.", "The plasma frequency is 5.52 eV along a, 5.25 along b and 1.16 normal to the ab plane, with a root mean square of 4.45. The root-mean-square velocity is 9.91 × 10⁵ m/s. On their own k-mesh, these sums have 0.24 states per eV and atom at the Fermi level.", "The resistivity times λ is 19.9 × 10⁻¹⁶ Ω m² along a, 21.6 along b and 180 normal to the ab plane, with a harmonic mean of 29.4.", "These figures aren't settled: between the two densest k-meshes that were used, the lowest, the middle and the highest plasma frequency differ by 0.05, 0.55 and 0.62 eV, and their root mean square by 11%.", "A check of the slopes at some points suggests that the interpolation makes the plasma frequency about 4% too low."]}, "run_times": {"this_property": ["r²SCAN+rVV10 single point with band energies, 18 runs (8 atoms, 196 k-points): from 11 s (bands at 88 k-points) to 59 s (bands at 2,207 k-points) on 16 vCPUs, summing to 9.7 min.", "BoltzTraP2, band interpolation and Boltzmann transport, 4 runs (8 atoms): from 4 s (5 bands, 88 irreducible k-points) to 19 s (6 bands, 1,760 irreducible k-points) on 4 vCPUs (AMD EPYC), summing to 42 s.", "BoltzTraP2, band interpolation and Boltzmann transport, 2 runs (8 atoms, 6 bands): 73 s (4,800 irreducible k-points) and 9.5 min (13,244 irreducible k-points) on 32 vCPUs.", "Together these used 8.4 vCPU-hours."]}}